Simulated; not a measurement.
{"formula": "Cu12ZnGe3", "space_group": "P4/mmm", "property": "electric field gradients and quadrupole couplings", "method": {"name": "r²SCAN", "program": "dft", "known_error": "In our tests on 74 crystals, 83 quadrupole couplings of various elements lay typically 10% from the measured ones, and within 25% four times in five, though small ones can be far off."}, "notes": ["The gradients are for atoms at rest. Vzz is the tensor's principal value of largest size. A coupling is the size of eQVzz/h, for the isotope's tabulated quadrupole moment Q (Stone, IAEA, INDC(NDS)-0833, 2021). A site's number counts its element's sites in the structure's order."], "caution": "Some of these results are doubtful; see the notes after them.", "structure": {"cell": {"a": 3.659, "c": 14.642}, "sites": [["Cu", "1a", 0, 0, 0], ["Cu", "1b", 0, 0, 0.5], ["Cu", "2g", 0, 0, 0.2489], ["Cu", "4i", 0, 0.5, 0.1235], ["Cu", "4i", 0, 0.5, 0.3736], ["Zn", "1c", 0.5, 0.5, 0], ["Ge", "1d", 0.5, 0.5, 0.5], ["Ge", "2h", 0.5, 0.5, 0.2477]], "relaxed_in": "r²SCAN", "starting_structure": "a calculated one from the Alexandria database"}, "values": {"sites": {"Cu1": {"Vzz_1e21_V_per_m2": -1.95, "asymmetry": 0.0, "Vzz_axis": "along c", "isotope": "63Cu", "quadrupole_coupling_size_MHz": 10.4, "highest_NQR_line_MHz": 5.19}, "Cu2": {"Vzz_1e21_V_per_m2": -2.57, "asymmetry": 0.0, "Vzz_axis": "along c", "isotope": "63Cu", "quadrupole_coupling_size_MHz": 13.7, "highest_NQR_line_MHz": 6.84}, "Cu3": {"Vzz_1e21_V_per_m2": -2.61, "asymmetry": 0.0, "Vzz_axis": "along c", "isotope": "63Cu", "quadrupole_coupling_size_MHz": 13.9, "highest_NQR_line_MHz": 6.93}, "Cu4": {"Vzz_1e21_V_per_m2": -2.38, "asymmetry": 0.05, "Vzz_axis": "at right angles to c", "isotope": "63Cu", "quadrupole_coupling_size_MHz": 12.7, "highest_NQR_line_MHz": 6.34}, "Cu5": {"Vzz_1e21_V_per_m2": -2.85, "asymmetry": 0.06, "Vzz_axis": "at right angles to c", "isotope": "63Cu", "quadrupole_coupling_size_MHz": 15.1, "highest_NQR_line_MHz": 7.58}, "Zn": {"Vzz_1e21_V_per_m2": 0.58, "asymmetry": 0.0, "isotope": "67Zn", "quadrupole_coupling_size_MHz": 1.72, "highest_NQR_line_MHz": 0.515}, "Ge1": {"Vzz_1e21_V_per_m2": null}, "Ge2": {"Vzz_1e21_V_per_m2": null}}}, "ground_state": {"method": "r²SCAN", "program": "dft", "energy_above_hull_meV_per_atom": 26, "magnetic_order": "none"}, "notes_on_the_results": {"notes": ["In 10²¹ V/m², Vzz comes out as +0.5 (asymmetry 0.00) at Ge1 and +0.39 (asymmetry 0.00) at Ge2. That isn't given as a value, since it changes much with the k-points.", "By Löwdin's projections, Cu2's d orbitals hold 9.74 electrons, and dxy + dx²−y² − (dxz + dyz)/2 − dz² is −0.05, with z along the axis of Vzz; Cu3's d orbitals hold 9.75 electrons, and dxy + dx²−y² − (dxz + dyz)/2 − dz² is −0.05, with z along the axis of Vzz; Cu5's d orbitals hold 9.75 electrons, and dxy + dx²−y² − (dxz + dyz)/2 − dz² is −0.05, with z along the axis of Vzz. These counts move charge from anions to cations, so they compare only between sites with like neighbours, and to about 0.03 electron. A positive imbalance makes Vzz more positive, but uneven p orbitals, which aren't counted, often outweigh it.", "At Zn, a coarser mesh of k-points may change the gradient by up to a quarter, or by 0.04 × 10²¹ V/m² where it is small."]}, "run_times": {"this_property": ["r²SCAN single point with electric field gradients (16 atoms, 864 k-points): 22 s on 16 vCPUs (AMD EPYC).", "r²SCAN single point with electric field gradients (16 atoms, 484 k-points): 44 s on 4 vCPUs (AMD EPYC).", "r²SCAN single point (16 atoms, 1,176 k-points): 38 s on 16 vCPUs (AMD EPYC).", "Together these used 19 vCPU-minutes."]}}